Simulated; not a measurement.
{"formula": "Ca2Ir3O8", "space_group": "R-3m", "property": "electric field gradients and quadrupole couplings", "method": {"name": "r²SCAN", "program": "dft", "known_error": "These runs use the DFT code's usual PAW data, as the ground state did."}, "notes": ["The gradients are for atoms at rest. Vzz is the tensor's principal value of largest size. A coupling is the size of eQVzz/h, for the isotope's tabulated quadrupole moment Q (Stone, IAEA, INDC(NDS)-0833, 2021). A site's number counts its element's sites in the structure's order.", "Spin–orbit coupling is left out, which can move the gradients at and beside Ir. In our tests it moved some heavy elements' by next to nothing, and Bi's in Bi₂Se₃ by over half.", "The gradients are those of the magnetic state, whose order, uneven filling of the orbitals or slight distortion can give a site a gradient or an asymmetry that the structure's symmetry forbids. Where it makes a site's atoms differ, the largest is given. An NQR line leaves out the hyperfine field of that order, which would split it.", "The remaining notes are on the crystal's structure and ground state.", "Without a U, r²SCAN can turn an insulating oxide or halide with moments into a metal.", "r²SCAN can give a metal moments that are too large, or that the real one lacks, and can choose the wrong order."], "caution": "Some of these results are doubtful; see the notes after them.", "values": {"sites": {"Ca": {"Vzz_1e21_V_per_m2": -1.34, "asymmetry": 0.0, "isotope": "43Ca", "quadrupole_coupling_size_MHz": 1.32, "highest_NQR_line_MHz": 0.284}, "Ir": {"Vzz_1e21_V_per_m2": 13.9, "asymmetry": 0.15, "Vzz_axis": "at 53° to its shortest bond (to O)", "isotope": "191Ir", "quadrupole_coupling_size_MHz": 274, "highest_NQR_line_MHz": 137}, "O1": {"Vzz_1e21_V_per_m2": -5.85, "asymmetry": 0.0, "isotope": "17O", "quadrupole_coupling_size_MHz": 3.62, "highest_NQR_line_MHz": 1.09}, "O2": {"Vzz_1e21_V_per_m2": 6.61, "asymmetry": 0.76, "isotope": "17O", "quadrupole_coupling_size_MHz": 4.09, "highest_NQR_line_MHz": 1.13}}}, "structure": {"cell": {"a": 6.268, "c": 14.942}, "sites": [["Ca", "6c", 0, 0, 0.354], ["Ir", "9d", 0.5, 0, 0.5], ["O", "6c", 0, 0, 0.1054], ["O", "18h", 0.1488, 0.8512, 0.235]], "relaxed_in": "r²SCAN", "starting_structure": "a calculated one, made by putting other elements into a structure from the Materials Project or the Crystallography Open Database and relaxing it with the learned potential PET-OMat"}, "ground_state": {"method": "r²SCAN", "program": "dft", "energy_above_hull_meV_per_atom": 56, "magnetic_order": "ferromagnetic"}, "notes_on_the_results": {"notes": ["By Löwdin's projections in the DFT code, Ir's d orbitals hold 7.07 electrons, and dxy + dx²−y² − (dxz + dyz)/2 − dz² is −0.04, with z along the axis of Vzz. These counts move charge from anions to cations, so they compare only between sites with like neighbours, and to about 0.03 electron. A positive imbalance makes Vzz more positive, but uneven p orbitals, which aren't counted, often outweigh it.", "The gradient at Ir is less sure than the known error says.", "At Ca, O1 and O2, a coarser mesh of k-points may change the gradient by up to a quarter, or by 0.04 × 10²¹ V/m² where it is small.", "The remaining notes are on the crystal's structure and ground state.", "Spin–orbit coupling takes the ground state's density of states at the Fermi level from 0.23 to 0.43 per eV per atom."]}, "run_times": {"this_property": ["r²SCAN single point with electric field gradients (13 atoms, 11×11×11 k-mesh, spin-polarised): 3.3 min on 4 vCPUs (Intel Xeon).", "r²SCAN single point with electric field gradients on a coarser k-mesh as a check (13 atoms, 8×8×8 k-mesh, spin-polarised): 48 s on 4 vCPUs (Intel Xeon).", "r²SCAN single point (13 atoms, 8×8×8 k-mesh, spin-polarised): 21 s on 16 vCPUs (AMD EPYC).", "Together these used 22 vCPU-minutes."]}}